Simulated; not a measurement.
{"material": "amorphous Zn₆₄Sn₃₁In₅ oxide", "nominal_atomic_percent": {"In": 2.14, "O": 57.17, "Sn": 13.28, "Zn": 27.41}, "how_its_cells_were_made": "The learned potential PET-MAD-S 1.6 cooled 6 melts of about 98 atoms (starting temperature 3200 to 3800 K) at 71 to 83 K/ps, with its pressure corrected to DFT's, to 45% of their starting temperature, and then to 300 K in a few ps. VASP, in r²SCAN+rVV10 without spin, then relaxed each glass's atoms and volume at 0 K. Springs kept the hot anions from pairing. So fast a quench leaves more disorder than a real glass has, and the composition may really crystallise or unmix.", "cell": "Number 5 of 6. One cell's values scatter about the glass's.", "atoms_in_the_cell": {"In": 2, "O": 56, "Sn": 13, "Zn": 27}, "structure": {"method": "A learned potential's quench, last relaxed in r²SCAN+rVV10 by our DFT code.", "cubic_cell_side_angstrom": 10.722, "positions_angstrom": {"In": [[2.0, 4.82, 9.5], [3.74, 2.06, 10.69]], "O": [[1.12, 2.24, 4.5], [8.13, 0.82, 1.86], [1.6, 8.78, 5.2], [0.49, 7.16, 2.31], [4.64, 0.14, 10.52], [0.23, 5.73, 10.33], [2.27, 1.21, 1.17], [3.5, 9.24, 7.41], [3.35, 1.74, 8.62], [9.69, 7.8, 5.23], [7.6, 10.65, 9.6], [1.03, 0.26, 6.92], [6.93, 7.39, 6.55], [6.4, 10.08, 6.51], [8.97, 2.76, 5.09], [8.7, 3.31, 10.22], [4.12, 6.68, 5.96], [5.83, 5.5, 0.72], [9.16, 5.12, 7.66], [5.56, 8.39, 0.85], [7.7, 3.48, 2.32], [10.55, 2.86, 1.84], [9.14, 5.2, 4.11], [5.4, 2.83, 1.07], [0.79, 3.06, 9.54], [5.51, 8.33, 8.88], [0.33, 8.55, 10.59], [3.62, 6.34, 2.5], [5.58, 5.59, 8.66], [6.8, 7.17, 3.48], [4.06, 0.77, 5.43], [6.43, 1.91, 7.38], [3.25, 4.12, 0.24], [0.75, 7.73, 7.65], [6.22, 1.88, 4.37], [9.2, 9.57, 7.8], [4.79, 8.79, 4.79], [0.4, 3.3, 6.86], [1.94, 10.25, 9.57], [3.24, 3.27, 3.0], [5.56, 4.76, 3.54], [8.54, 5.73, 1.39], [1.02, 5.54, 5.27], [6.41, 4.59, 6.28], [3.74, 3.41, 6.09], [8.71, 8.81, 1.16], [5.23, 0.24, 2.64], [9.7, 10.64, 5.17], [3.01, 6.99, 10.22], [7.43, 9.68, 3.84], [9.25, 1.62, 7.58], [10.25, 0.4, 10.38], [2.73, 5.41, 7.73], [8.84, 7.43, 9.66], [0.2, 10.37, 2.52], [2.48, 9.11, 1.76]], "Sn": [[10.49, 1.63, 5.89], [5.21, 8.33, 6.81], [6.53, 1.82, 2.35], [4.34, 4.55, 1.92], [1.12, 10.35, 0.72], [5.72, 10.54, 4.59], [7.43, 5.35, 3.08], [4.58, 5.0, 6.98], [9.83, 7.11, 0.79], [5.06, 6.87, 10.18], [7.72, 0.39, 7.64], [9.22, 9.43, 9.88], [10.6, 9.19, 6.35]], "Zn": [[4.19, 9.86, 1.46], [9.14, 10.47, 3.21], [7.36, 5.79, 7.52], [1.88, 8.32, 9.15], [3.74, 10.44, 8.87], [1.57, 2.26, 2.64], [10.1, 6.58, 8.47], [2.32, 7.17, 1.4], [1.24, 8.99, 3.35], [2.06, 6.82, 6.32], [9.49, 3.28, 3.32], [6.12, 9.68, 10.19], [1.3, 1.32, 8.68], [9.2, 1.73, 0.58], [7.35, 4.36, 0.29], [10.63, 6.53, 4.04], [4.53, 1.81, 7.11], [7.05, 8.6, 2.14], [1.86, 3.78, 5.57], [9.74, 3.32, 8.47], [7.82, 8.08, 5.0], [4.24, 2.52, 4.4], [2.68, 10.26, 5.93], [4.79, 6.91, 3.97], [10.44, 3.99, 0.33], [9.93, 4.67, 5.91], [7.19, 2.91, 5.84]]}}, "density": {"method": "The volume that VASP's r²SCAN+rVV10 gave after the learned potential's quench.", "known_error": "It was 4% from the measured density (root mean square) in 45 oxide glasses and dense films.", "g_per_cm3": 5.97}, "thermal_conductivity": {"method": "Calculated by the harmonic theory of Allen and Feldman, in r²SCAN+rVV10 without spin, by our plane-wave PAW DFT code. That relaxed the cell's atoms again at its volume, to 0.003 eV/Å, and found its force constants by perturbation theory, at 500 eV and Γ. They were interpolated to 4×4×4 wavevectors, with the long-ranged forces of the Born charges. A mode's diffusivity sums its couplings to the others by the heat flux, and we gave that sum's delta function a Gaussian's standard deviation of 0.99 meV, which is four spacings of the lower half of the modes. The modes have Bose–Einstein statistics, and the structure is frozen at every temperature. Anharmonicity, the long free paths of sound waves, any electrons' heat and a film's interfaces are left out.", "known_error": "It usually reads low, and it failed its check on films. For about 55 bulk oxide glasses at room temperature, it gave a median 0.8 of the measured value, and 0.65 to 1.1 for eight in ten. About a quarter of those were measured as diffusivities, which we multiplied by our own heat capacities. For 19 oxide and nitride films the median was 0.8 too, but that range was 0.5 to 1.6, and it predicted the changes between one laboratory's films no better than assuming none. In–Zn and In–Ga–Zn oxides read 0.45 to 0.75, and no oxide of Hf or Zr could be checked. Other temperatures are nearly unchecked, and the cold values can be much lower still, as Si₃N₄'s was at 100 K.", "at_300_k_w_per_m_k": 0.742, "along_x_y_and_z_at_300_k_w_per_m_k": [0.747, 0.743, 0.738], "by_temperature_w_per_m_k": {"100 K": 0.43, "150 K": 0.556, "200 K": 0.642, "250 K": 0.701, "300 K": 0.742, "400 K": 0.793, "500 K": 0.82, "600 K": 0.837}}, "dielectric_response": {"method": "Perturbation theory in r²SCAN+rVV10 by our DFT code, on a shifted 2×2×2 mesh, with the ions' part from the harmonic modes at Γ. One soft mode can dominate that part in a cell.", "known_error": "These weren't themselves checked against measurements. In 356 oxide cells both constants were a median 2% above those of a method in VASP, whose static constant erred by about 25% against measured oxides. That one was 1.6 to 1.8 times too high for five of nine films with much La or Zr, and only 0.4 to 0.6 of the four highest measured constants, those of Nb₂O₅, SrTa₂O₆, LaLuO₃ and a bismuth borate.", "electronic_dielectric_constant": 4.18, "static_dielectric_constant": 13.2, "mean_born_charges_e": {"In": 3.23, "O": -2.05, "Sn": 3.85, "Zn": 2.15}}, "run_times": ["r²SCAN+rVV10 relaxation, perturbation theory with a field and Allen–Feldman sums in our DFT code (98 atoms): 720 s on 16 vCPUs (AMD EPYC)."]}